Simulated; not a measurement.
{"series": "Zn on C's site in different crystals", "what_changes": "the host, in order of its band gap", "about": "These values are gathered from the members' own records, and the series may have further members that aren't given here. A pair of members is compared in the methods that have both. The methods disagree on it if two put it in opposite orders, each by more than any stated margin, and it's otherwise too close to tell if one is within that margin. Signs are counted likewise. A percentage is null where the mean size is within the margin. Agreement between methods doesn't show that they're right.", "quantities": [{"quantity": "the donor level, at which it stops being positive, in eV below the conduction-band bottom", "methods_and_checks": ["Each member is one guest atom in a supercell at one k-point, corrected for the cell's size, and usually by a larger cell in r²SCAN, which in narrow gaps has four. With VASP its structures were searched for in PBEsol and relaxed in r²SCAN, with rVV10 where that is named. The hybrids HSE06 and DD-RSH-CAM, in our DFT code, start mainly from those and from each other's, and r²SCAN's levels are set against HSE06's band edges, so the three aren't independent. Spin–orbit coupling is left out. Where an element has several sites, members may be on different ones. A value that isn't settled is left out, and the members' own records have further doubts. On 104 measured levels r²SCAN was 14% of the gap off on average, which passed our mark. It missed on 3d metals on a site and in Ge. On 105 measured levels HSE06 was 13% of the gap off on average, which passed our mark. It missed on 3d metals on a site, on interstitials and in Ge. On 98 measured levels DD-RSH-CAM was 16% of the gap off on average, which passed our mark. It missed on 3d metals on a site, on interstitials, in Ge, on single acceptors, on interstitial hydrogen and on 3d metals. The tests of the method as it's run here weren't blind: the calculation, and our rules for which values count, were refined after results on those cases had been seen, though nothing was fitted to them. In earlier blind tests against measurement, all three passed our mark on hydrogen and missed it on single donors, and r²SCAN passed it on 3d metals and missed it on single acceptors. A level in the gap is never negative, so the tally of signs says nothing here."], "members": [{"member": "SiC (F-43m)", "r²SCAN": 0.34, "HSE06": 0.42, "DD-RSH-CAM": 0.44}, {"member": "SiC (P6_3mc)", "r²SCAN": 1.41, "HSE06": 1.52, "DD-RSH-CAM": 1.51}, {"member": "C (Fd-3m)", "r²SCAN": 4.14, "HSE06": 4.29, "DD-RSH-CAM": 4.31}, {"member": "Si2CN4 (Aea2)", "r²SCAN": 4.49, "HSE06": 4.43, "DD-RSH-CAM": 5.27}], "agreement": {"margin": 0.05, "all methods": {"on_each_member's_sign": {"agree": 4, "disagree": 0}, "on_each_pair's_order": {"agree": 6, "disagree": 0}}, "HSE06 against r²SCAN": {"on_each_member's_sign": {"agree": 4, "disagree": 0}, "on_each_pair's_order": {"agree": 6, "disagree": 0}, "mean_difference": 0.07, "mean_absolute_difference_as_percent_of_the_mean_size": 3.9, "mean_absolute_difference_in_changes_between_members_as_percent_of_their_mean_size": 4.3}, "DD-RSH-CAM against r²SCAN": {"on_each_member's_sign": {"agree": 4, "disagree": 0}, "on_each_pair's_order": {"agree": 6, "disagree": 0}, "mean_difference": 0.287, "mean_absolute_difference_as_percent_of_the_mean_size": 11.1, "mean_absolute_difference_in_changes_between_members_as_percent_of_their_mean_size": 13.9}}}, {"quantity": "the acceptor level, at which it turns negative, in eV above the valence-band top", "methods_and_checks": ["Each member is one guest atom in a supercell at one k-point, corrected for the cell's size, and usually by a larger cell in r²SCAN, which in narrow gaps has four. With VASP its structures were searched for in PBEsol and relaxed in r²SCAN, with rVV10 where that is named. The hybrids HSE06 and DD-RSH-CAM, in our DFT code, start mainly from those and from each other's, and r²SCAN's levels are set against HSE06's band edges, so the three aren't independent. Spin–orbit coupling is left out. Where an element has several sites, members may be on different ones. A value that isn't settled is left out, and the members' own records have further doubts. On 104 measured levels r²SCAN was 14% of the gap off on average, which passed our mark. It missed on 3d metals on a site and in Ge. On 105 measured levels HSE06 was 13% of the gap off on average, which passed our mark. It missed on 3d metals on a site, on interstitials and in Ge. On 98 measured levels DD-RSH-CAM was 16% of the gap off on average, which passed our mark. It missed on 3d metals on a site, on interstitials, in Ge, on single acceptors, on interstitial hydrogen and on 3d metals. The tests of the method as it's run here weren't blind: the calculation, and our rules for which values count, were refined after results on those cases had been seen, though nothing was fitted to them. In earlier blind tests against measurement, all three passed our mark on hydrogen and missed it on single donors, and r²SCAN passed it on 3d metals and missed it on single acceptors. A level in the gap is never negative, so the tally of signs says nothing here."], "members": [{"member": "SiC (F-43m)", "note": "None is counted, though there may be one, in r²SCAN.", "HSE06": 2.21, "DD-RSH-CAM": 2.41}, {"member": "SiC (P6_3mc)", "r²SCAN": 2.37, "HSE06": 2.27, "DD-RSH-CAM": 2.47}, {"member": "C (Fd-3m)", "r²SCAN": 2.11, "HSE06": 1.92, "DD-RSH-CAM": 2.14}, {"member": "Si2CN4 (Aea2)", "r²SCAN": 2.1, "HSE06": 2.02, "DD-RSH-CAM": 3.17}], "agreement": {"margin": 0.05, "all methods": {"on_each_member's_sign": {"agree": 4, "disagree": 0}, "on_each_pair's_order": {"agree": 3, "disagree": 2, "too_close_to_tell": 1}}, "DD-RSH-CAM against HSE06": {"on_each_member's_sign": {"agree": 4, "disagree": 0}, "on_each_pair's_order": {"agree": 4, "disagree": 2}, "mean_difference": 0.443, "mean_absolute_difference_as_percent_of_the_mean_size": 21.0, "mean_absolute_difference_in_changes_between_members_as_percent_of_their_mean_size": 231.5}, "r²SCAN against HSE06": {"on_each_member's_sign": {"agree": 3, "disagree": 0}, "on_each_pair's_order": {"agree": 2, "disagree": 0, "too_close_to_tell": 1}, "mean_difference": 0.123, "mean_absolute_difference_as_percent_of_the_mean_size": 6.0, "mean_absolute_difference_in_changes_between_members_as_percent_of_their_mean_size": 31.4}}}, {"quantity": "formation energy from the elements at 0 K, with the Fermi level in mid-gap, in eV", "methods_and_checks": ["The guest comes from its element at 0 K, and any atom that it replaces returns to its own, so no compound limits their chemical potentials. The Fermi level is in the middle of HSE06's gap, and each method has its own lowest charge there. The elements have r²SCAN's structures and magnetic orders in each method, but for weak moments and moves worth under 0.05 eV, and any change that r²SCAN found in a larger supercell is added in each. Unless it's noted otherwise, the r²SCAN and rev-vdW-DF2 values are VASP's, shifted by our DFT code's difference from it on single points in r²SCAN. The HSE06 value comes from the same code and supercells as its levels, with no dispersion forces. The rev-vdW-DF2 value comes from single points in VASP on r²SCAN's structures and spins, at each charge within 0.5 eV of the lowest in r²SCAN. HSE06's and rev-vdW-DF2's formation energies haven't been checked against measurements."], "members": [{"member": "SiC (F-43m)", "r²SCAN": 6.58, "HSE06": 6.93, "rev-vdW-DF2": 6.5}, {"member": "SiC (P6_3mc)", "r²SCAN": 7.19, "HSE06": 7.55, "rev-vdW-DF2": 7.1}, {"member": "C (Fd-3m)", "r²SCAN": 9.32, "HSE06": 9.7, "rev-vdW-DF2": 9.27}, {"member": "Si2CN4 (Aea2)", "note": "The charge in mid-gap is −1 in r²SCAN, −1 in HSE06, −2 in rev-vdW-DF2.", "r²SCAN": 3.95, "HSE06": 4.07, "rev-vdW-DF2": 3.59}], "agreement": {"margin": 0.1, "all methods": {"on_each_member's_sign": {"agree": 4, "disagree": 0}, "on_each_pair's_order": {"agree": 6, "disagree": 0}}, "HSE06 against r²SCAN": {"on_each_member's_sign": {"agree": 4, "disagree": 0}, "on_each_pair's_order": {"agree": 6, "disagree": 0}, "mean_difference": 0.302, "mean_absolute_difference_as_percent_of_the_mean_size": 4.5, "mean_absolute_difference_in_changes_between_members_as_percent_of_their_mean_size": 4.7}, "rev-vdW-DF2 against r²SCAN": {"on_each_member's_sign": {"agree": 4, "disagree": 0}, "on_each_pair's_order": {"agree": 6, "disagree": 0}, "mean_difference": -0.145, "mean_absolute_difference_as_percent_of_the_mean_size": 2.1, "mean_absolute_difference_in_changes_between_members_as_percent_of_their_mean_size": 5.6}}}]}